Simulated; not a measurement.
{"formula": "InSeF", "space_group": "C2/m", "property": "infrared spectrum", "method": {"name": "r²SCAN+rVV10, from the harmonic vibrations at Γ and the Born charges, with the response to a field in r²SCAN", "program": "dft", "known_error": "In our tests of r²SCAN on 200 measured infrared and Raman lines of 41 crystals, half of the frequencies were within 1.6% and nine in ten within 7%, soft ones worst, but no intensity was compared with a measurement."}, "notes": ["By symmetry, the optical modes are 6Ag + 3Bg, seen in Raman spectra alone; and 2Au + 4Bu, seen in infrared spectra alone.", "Only a few kinds of bond are examined in naming a mode's motion, so it may also stretch others.", "The lines are at their harmonic, transverse frequencies. Stability away from Γ wasn't calculated. Intensities are areas, averaged over directions and for a mole of the formula as it's written. A relative one has the largest as 100, and is null where symmetry forbids the line. Brackets give the direction of the field that is absorbed. Only the main shares of the kinetic energy are given.", "The remaining notes are on the crystal's structure and ground state.", "The gap in r²SCAN+rVV10 is typically 20 to 30% too narrow, by our tests."], "structure": {"cell": {"a": 12.078, "b": 3.847, "c": 5.948, "beta": 113.59}, "sites": [["In", "4i", 0.227, 0, 0.2445], ["Se", "4i", 0.4064, 0, 0.6829], ["F", "4i", 0.1838, 0, 0.8629]], "relaxed_in": "r²SCAN+rVV10", "starting_structure": "a calculated one from the Alexandria database"}, "values": {"infrared_active_lines": 6, "strongest_line_cm-1": 369, "its_intensity_km_per_mol": 367, "total_intensity_km_per_mol": 816, "highest_polar_longitudinal_frequency_cm-1": 454, "lines": [{"frequency_cm-1": 67, "symmetry": "Bg", "relative_intensity": null, "raman_active": true, "kinetic_energy": "In 63%, Se 37%"}, {"frequency_cm-1": 68, "symmetry": "Ag", "relative_intensity": null, "raman_active": true, "kinetic_energy": "In 67%, Se 32%"}, {"frequency_cm-1": 89, "symmetry": "Au (∥ b)", "relative_intensity": 36, "raman_active": false, "kinetic_energy": "F 90%", "motion": "stretches In–F"}, {"frequency_cm-1": 152, "symmetry": "Bu (⊥ b)", "relative_intensity": 18, "raman_active": false, "kinetic_energy": "Se 53%, In 33%"}, {"frequency_cm-1": 157, "symmetry": "Ag", "relative_intensity": null, "raman_active": true, "kinetic_energy": "Se 51%, In 43%"}, {"frequency_cm-1": 159, "symmetry": "Au (∥ b)", "relative_intensity": 35, "raman_active": false, "kinetic_energy": "Se 62%, In 37%"}, {"frequency_cm-1": 167, "symmetry": "Bg", "relative_intensity": null, "raman_active": true, "kinetic_energy": "Se 62%, In 37%"}, {"frequency_cm-1": 173, "symmetry": "Ag", "relative_intensity": null, "raman_active": true, "kinetic_energy": "Se 70%, In 27%"}, {"frequency_cm-1": 204, "symmetry": "Ag", "relative_intensity": null, "raman_active": true, "kinetic_energy": "F 68%, In 27%", "motion": "stretches In–F"}, {"frequency_cm-1": 208, "symmetry": "Bu (⊥ b)", "relative_intensity": 0, "raman_active": false, "kinetic_energy": "Se 50%, F 38%"}, {"frequency_cm-1": 232, "symmetry": "Ag", "relative_intensity": null, "raman_active": true, "kinetic_energy": "Se 41%, F 33%, In 26%"}, {"frequency_cm-1": 238, "symmetry": "Bu (⊥ b)", "relative_intensity": 33, "raman_active": false, "kinetic_energy": "F 42%, In 37%, Se 22%"}, {"frequency_cm-1": 274, "symmetry": "Bg", "relative_intensity": null, "raman_active": true, "kinetic_energy": "F 99%", "motion": "stretches In–F"}, {"frequency_cm-1": 369, "symmetry": "Bu (⊥ b)", "relative_intensity": 100, "raman_active": false, "kinetic_energy": "F 89%", "motion": "stretches In–F"}, {"frequency_cm-1": 379, "symmetry": "Ag", "relative_intensity": null, "raman_active": true, "kinetic_energy": "F 89%", "motion": "stretches In–F"}]}, "ground_state": {"method": "r²SCAN+rVV10", "program": "dft", "energy_above_hull_meV_per_atom": 38, "magnetic_order": "none"}, "notes_on_the_results": {"notes": ["The Born charges, as means over directions and each element's atoms, are 3.08 for In, −1.47 for Se and −1.61 for F. A line's dipole needn't follow from the mean Born charges, since their principal values run from 2.25 to 3.57 for In, from −2.24 to −0.76 for Se and from −2.54 to −0.97 for F.", "The remaining notes are on the crystal's structure and ground state.", "The crystal's relaxation began in space group P-1 with 6 atoms in the primitive cell, and ended within 0.03 Å of the higher symmetry of space group C2/m."]}, "run_times": {"this_property": ["r²SCAN+rVV10 finite-difference Γ-point phonons with their ground state (6 atoms, 140 k-points): 64 s on 16 vCPUs (Intel Xeon).", "r²SCAN DFPT permittivity and Born charges with their ground state (6 atoms, 140 k-points, further k-points of its own for the field's response): 60 s on 16 vCPUs (Intel Xeon).", "Together these used 33 vCPU-minutes."]}}